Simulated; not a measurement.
{"formula": "IrF3", "space_group": "R-3c", "property": "point defect", "of": {"defect": "Tm on Ir's site"}, "method": {"name": "HSE06 supercell at one k-point, with the atoms held where r²SCAN left them after a search in PBEsol, and corrected for its size, with the 4f electrons of Tm held in the core, as many as Tm³⁺ has", "program": "VASP 6.6.1, with our DFT code for the band gap and the permittivities, and pydefect 0.10.1 for the correction", "known_error": "This sort of defect wasn't checked systematically, but donors' levels deeper than 0.1 eV were 0.3 eV from measured ones on average, and anion vacancies' 0.5 eV; any level at which the 4f shell of Tm gains or loses an electron is missing, and so is any charge that needs one."}, "notes": ["Charges from +2 to −2 were calculated, in a supercell of 64 atoms whose images lie 9.9 Å apart. There, at one mean-value k-point, away from Γ, VASP relaxed 14 defect structures with PBEsol, and then, with r²SCAN, the best at each charge that the defect held. A relaxation stops, often at its first step in the second functional, once it is predicted to gain under 4 meV more in the first or 8 meV in the second, and that gain is counted. One that runs out of steps may have up to 50 meV left. The size correction (after Kumagai and Oba) uses a static permittivity of 5.6 to 6.2 by axis.", "The 4f electrons of Tm are held in the core, so any band edge, level or trapping that they would bring is left out.", "An electron that might trap itself beside it wasn't sought. Only the nearest neighbours are listed, so longer bonds may be left out.", "In such a compound of Ir, HSE06's gap may be too wide as well as too narrow, and the levels' depths err with it.", "The remaining notes are on the crystal's structure and ground state.", "In our tests on compounds of Rh, Ir, Pd, Pt or Au with oxygen or a halogen, the gap in r²SCAN was typically 30 to 50% narrower than HSE06's, which may itself be too wide."], "values": {"host_band_gap_eV": 3.23, "stable_charges": [0], "transition_levels": []}, "structure": {"cell": {"a": 4.94, "c": 13.723}, "sites": [["Ir", "6b", 0, 0, 0], ["F", "18e", 0.3301, 0, 0.25]], "relaxed_in": "r²SCAN", "starting_structure": "a measured one from the Crystallography Open Database"}, "ground_state": {"method": "r²SCAN", "program": "our DFT code", "energy_above_hull_meV_per_atom": 0, "magnetic_order": "none"}, "notes_on_the_results": {"notes": ["VASP then ran HSE06 on one of the defect's structures and on the perfect cell, with the atoms held. Those are the states that were stable in r²SCAN or might become so, and the hybrid hasn't tested any other charge. The valence-band top is the perfect cell's highest level, moved by r²SCAN's step from its k-point to the true top, and the gap of 3.2 eV is HSE06's by our DFT code. These values leave out spin–orbit coupling, which narrows the ground state's gap by 0.08 eV.", "The defect is neutral at every Fermi level, with no level found in the gap. No positive state was found to be stable in the gap. No negative state was found to be stable in the gap.", "Counting from the valence-band top, the study from r²SCAN's energies, in the same gap, has no level in the gap.", "At a charge of 0, it has 6 F at 2.11 Å, where Ir had 6 F at 2.01 Å."]}, "run_times": {"this_property": ["Our DFT code, r²SCAN single point (8 atoms, 100 k-points): 5 s on 4 vCPUs (AMD EPYC).", "Our DFT code, HSE06 single point with band energies (8 atoms, 100 k-points, bands at 1 k-point): 19 s on 16 vCPUs (AMD EPYC).", "Our DFT code, r²SCAN single point with band energies (8 atoms, 6×6×6 k-mesh, bands at 4 k-points): 7 s on 4 vCPUs (AMD EPYC).", "Our DFT code, r²SCAN DFPT Γ-point phonons, permittivity and Born charges with their ground state (8 atoms, 196 k-points, further k-points of its own for the field's response): 24 s on 16 vCPUs (Intel Xeon).", "pydefect, finite-size charge corrections, 11 runs: 2 to 3 s each on 4 vCPUs (AMD EPYC), summing to 31 s.", "Its runs, timed or not, include those on the perfect crystal, and the semilocal search for the defect's structures."]}}